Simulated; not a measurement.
{"subject": "Diffusion of one O adatom on bare ZrN(100)", "series": ["Adatoms on bare ZrN(100), in which the adatom changes", "O adatoms on bare faces of compounds and semiconductors, in which the substrate changes"], "substrate": "The cell has Zr₃₆N₃₆ and one adatom, in 9.71 × 9.71 Å at 90°, and is 22.4 Å high. The slab was cut from the bulk crystal, with 4 atomic layers. The lowest 2 are held at the bulk's places. Its lattice constants are r²SCAN+rVV10's. The clean slab was relaxed in each semilocal method, also from one random shake, which found nothing lower by over 0.02 eV.", "method": {"r²SCAN+rVV10": "Plane-wave PAW in the DFT code, with a cutoff of 570 eV (the middle of a smooth one), 3 × 3 k-points centred on Γ, Gaussian smearing of 0.15 eV extrapolated to zero, and a dipole correction. Sites and saddles were run without spin, unless a test of each found a lower magnetic state. Each site and saddle is converged to 0.03 eV/Å on DFT's own forces, and each saddle's DFT curvature along its path is negative or nearly zero, unless a doubt says otherwise. Forces had an SCF tolerance of 1e-6 eV an atom, which is looser than the default. Each energy had the default, and the program's search for lower electronic states.", "rev-vdW-DF2": "Converged in the same way in the same cell, with a cutoff of 510 eV. Its points began at r²SCAN+rVV10's, and it had no search of its own for other sites or paths.", "RPBE": "Converged in the same way in the same cell, with a cutoff of 510 eV. Its points began at r²SCAN+rVV10's, and it had no search of its own for other sites or paths.", "search": "The learned potential PET-MAD-S v1.6.0, corrected to this case's 14 r²SCAN+rVV10 points, proposed the structures. From 6 unlike places it found 2 sites and traced 2 paths between sites. Exchange with the surface's atoms isn't covered. Every energy here is DFT's, but which sites a saddle joins, and the stability of each point in other directions, rest on that corrected potential.", "left_out": "The energies have no zero-point or thermal part, and no spin–orbit coupling. The cell is neutral, and the surface has no defects but those named."}, "known_errors": ["Against 87 measured barriers on flat faces, mostly of metals, r²SCAN+rVV10's median error is 26% (0.08 eV), more often too high than too low, which misses our mark of 20%. Between cases that share an adatom or a substrate and differ by over 0.1 eV, it has the right order in 169 of 186 pairs, with a mean error of 47% of the mean difference. The measurements have errors too, and those of different laboratories sometimes differ severalfold. Only 9 of them aren't on metals (Ge(001), Si(001), TiO2(110), graphene), and there the median error is 31% (0.09 eV), or 26% in PBEsol.", "Against 26 measured adsorption energies of metal atoms, nearly all on metals, r²SCAN+rVV10's median error is 26% (0.53 eV; always guessing the measured median gives 15%), and it binds too strongly in 21. That misses our mark of 10%.", "A harder search from other starts, begun on another potential, was made for 19 random cases of this sort (4 slower ones, on the less symmetric faces above all, had not ended, and may do worse). It changed 1 of 18 barriers by over 0.03 eV (+0.12 eV), and 3 more had a value in only one of the searches. Rearranged structures are only met by chance, and it met one over 0.1 eV below the usual search's lowest in 4 of those cases. In one its lowest site was 0.1 eV (3%) lower.", "Thicker or wider slabs of this sort weren't tried with an adatom."], "meanings": "An adsorption energy is from the clean slab and the free atom, and is negative where the atom binds. A barrier for hopping is the highest saddle on the lowest route that was found from the adatom's lowest site to a copy of it, less that site's energy. A structure counts as rearranged, and not as a site, if an atom of the slab has left its place, or if the adatom lies over 2 Å below where it would touch the slab from above (by covalent radii).", "doubts": ["Some of these results are doubtful; see the notes after them."], "energies_eV": {"barrier for hopping, in the easiest direction": {"r²SCAN+rVV10": 0.322, "rev-vdW-DF2": 0.3, "RPBE": 0.455}, "adsorption energy": {"r²SCAN+rVV10": -6.474, "rev-vdW-DF2": -6.41, "RPBE": -6.182}}, "agreement_between_methods": ["The barrier for hopping spans 0.155 eV among these 3 methods, or 43% of their mean size.", "The adsorption energy spans 0.292 eV among these 3 methods, or 5% of their mean size.", "They agree on the sign of each energy that more than one of them gives."], "rates_per_second": {"about": "At 25, 100, 250 and 400 °C, for crossing one copy of that saddle from the site that its barrier counts from, by transition-state theory with no tunnelling or recrossing. Every method takes r²SCAN+rVV10's prefactors, which treat the adatom alone, on a held slab, as a quantum harmonic oscillator. The prefactors haven't been checked against measurements, and an error of 0.1 eV in a barrier changes a rate 49-fold at 25 °C and 5.6-fold at 400 °C.", "hopping, in the easiest direction": {"prefactor": "3.3e12, 3.2e12, 3.1e12, 3.1e12 (from vibrations of 4.2, 4.2 and 23.9 THz at the site, and 6.7 and 21.0 THz across the saddle)", "r²SCAN+rVV10": "1.2e7, 1.4e8, 2.4e9, 1.2e10", "rev-vdW-DF2": "2.8e7, 2.8e8, 4.0e9, 1.7e10", "RPBE": "6.7e4, 2.3e6, 1.3e8, 1.2e9", "fastest_over_slowest": "4.2e2, 1.2e2, 31, 14"}}, "routes_in_r²SCAN+rVV10": {"barrier for hopping, in the easiest direction": "Routes of this height span the whole plane. On the corrected potential one of them has 2 moves, of 1.8 and 1.8 Å, and advances by (-3.2, 0.0) Å."}, "sites_and_saddles_in_r²SCAN+rVV10": {"lowest site": {"nearest_neighbours_A": "1 Zr at 1.78", "height_over_the_clean_slab's_outermost_atom_A": 2.23, "most_displaced_atom_of_the_slab": "Zr, by 0.59 Å", "adatom's_Bader_charge_e": -1.13, "adatom's_Hirshfeld_moment_muB": 0.0, "change_in_the_work_function_eV": 1.22, "atoms_around_the_adatom_A": "O 0.00 0.00 0.00; Zr 0.00 0.00 -1.78; N -1.63 -1.63 -2.29; N 1.63 -1.63 -2.29; N -1.63 1.64 -2.29; N 1.63 1.64 -2.29; Zr 0.00 -3.24 -2.36; Zr -3.24 0.00 -2.36; Zr 3.24 0.00 -2.37; Zr 0.00 3.25 -2.37"}, "saddle of the hop": {"energy_over_the_lowest_site_eV": 0.322, "nearest_neighbours_A": "1 Zr at 1.84", "height_over_the_clean_slab's_outermost_atom_A": 1.84, "most_displaced_atom_of_the_slab": "Zr, by 0.44 Å", "adatom's_Bader_charge_e": -1.18, "adatom's_Hirshfeld_moment_muB": 0.0, "change_in_the_work_function_eV": 0.85, "adatom's_rough_share_of_the_motion_along_the_path": 0.81, "atoms_around_the_adatom_A": "O 0.00 0.00 0.00; Zr 0.00 1.00 -1.55; N -1.72 -0.55 -2.01; N 1.72 -0.55 -2.01; Zr 0.00 -2.09 -1.86; N -1.62 2.70 -1.84; N 1.62 2.70 -1.84; Zr -3.25 1.09 -1.99; Zr 3.25 1.09 -1.99"}, "other site 1": {"energy_over_the_lowest_site_eV": 0.042, "nearest_neighbours_A": "2 Zr at 2.04", "height_over_the_clean_slab's_outermost_atom_A": 1.52, "most_displaced_atom_of_the_slab": "Zr, by 0.30 Å", "adatom's_Bader_charge_e": -1.23, "adatom's_Hirshfeld_moment_muB": 0.0, "change_in_the_work_function_eV": 0.49, "atoms_around_the_adatom_A": "O 0.00 0.00 0.00; Zr 0.00 -1.50 -1.39; Zr 0.00 1.50 -1.39; N -1.81 0.00 -1.73; N 1.81 0.00 -1.73; N 1.60 3.20 -1.50; N -1.60 -3.20 -1.50; N -1.60 3.20 -1.50; N 1.60 -3.20 -1.50; Zr -3.26 1.64 -1.68; Zr 3.26 -1.64 -1.68; Zr -3.26 -1.64 -1.68; Zr 3.26 1.64 -1.68; N 0.00 -1.62 -3.74; N 0.00 1.62 -3.74; Zr 1.58 0.00 -3.88; Zr -1.58 0.00 -3.88"}}, "clean_surface": {"work_function_eV": {"r²SCAN+rVV10": 2.27, "rev-vdW-DF2": 2.72, "RPBE": 2.16}, "top_layer's_d_band_centre_from_the_Fermi_level_eV": {"r²SCAN+rVV10": {"Zr": 1.39}}}, "free_atom": {"moment_muB": {"r²SCAN+rVV10": 2.0, "rev-vdW-DF2": 2.0, "RPBE": 2.0}}, "notes_on_the_results": {"doubts": ["For the lowest site, saddle of the hop, other site 1 and clean slab, the program warned in r²SCAN+rVV10 that some electron density remains in the middle of the vacuum.", "For the lowest site, saddle of the hop, other site 1 and clean slab, the program warned in rev-vdW-DF2 that some electron density remains in the middle of the vacuum.", "For the lowest site, saddle of the hop, other site 1 and clean slab, the program warned in RPBE that some electron density remains in the middle of the vacuum."]}, "run_times": ["r²SCAN+rVV10 relaxation of a clean slab (72 atoms): 314 s on 16 vCPUs (AMD EPYC).", "search for sites and paths on the learned potential PET-MAD-S v1.6.0 (73 atoms): 64 s on 8 vCPUs (Intel Xeon).", "r²SCAN+rVV10 single points that steer the search in the DFT code, 2 runs (73 atoms): 13 to 19 s each on one H100.", "search for sites and paths on the learned potential PET-MAD-S v1.6.0, corrected to the DFT points so far, 3 runs (73 atoms): 74 to 117 s each on 8 vCPUs (AMD EPYC, Intel Xeon).", "r²SCAN+rVV10 points that settle a minimum, and its search for lower states, in the DFT code, 2 runs (73 atoms): 43 to 70 s each on one H100.", "r²SCAN+rVV10 points that settle a saddle, and its search for lower states, in the DFT code (73 atoms): 56 s on one H100.", "r²SCAN+rVV10 single point of a clean slab, with the search for lower states, in the DFT code (72 atoms): 579 s on 16 vCPUs (AMD EPYC).", "r²SCAN+rVV10 states of a free atom in the DFT code (1 atoms): 51 s on 8 vCPUs (AMD EPYC).", "r²SCAN+rVV10 single points for the adatom's vibrations in the DFT code, 2 runs (73 atoms): 20 to 22 s each on one H100.", "rev-vdW-DF2 relaxation of a clean slab, 2 runs (72 atoms): 18 to 188 s each on 16 vCPUs (AMD EPYC).", "rev-vdW-DF2 single point of a clean slab, with the search for lower states, in the DFT code (72 atoms): 168 s on 16 vCPUs (AMD EPYC).", "rev-vdW-DF2 states of a free atom in the DFT code (1 atoms): 38 s on 8 vCPUs (AMD EPYC).", "rev-vdW-DF2 points that settle a minimum, and its search for lower states, in the DFT code, 2 runs (73 atoms): 31 to 33 s each on one H100.", "rev-vdW-DF2 points that settle a saddle, and its search for lower states, in the DFT code (73 atoms): 43 s on one H100.", "RPBE relaxation of a clean slab, 2 runs (72 atoms): 15 to 161 s each on 16 vCPUs (AMD EPYC).", "RPBE single point of a clean slab, with the search for lower states, in the DFT code (72 atoms): 232 s on 16 vCPUs (AMD EPYC).", "RPBE states of a free atom in the DFT code (1 atoms): 16 s on 8 vCPUs (AMD EPYC).", "RPBE points that settle a minimum, and its search for lower states, in the DFT code, 2 runs (73 atoms): 32 to 34 s each on one H100.", "RPBE points that settle a saddle, and its search for lower states, in the DFT code (73 atoms): 32 s on one H100."]}